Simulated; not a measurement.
{"formula": "Ag2MgCoF6", "space_group": "P2_1/c", "property": "orbital make-up of the electronic states", "method": {"name": "r²SCAN+U (U = 2.3 eV on Co), with Löwdin's projections of the states", "program": "our DFT code", "known_error": "In our tests on eleven compounds of Cr to Ni, VASP's U, which acts on other orbitals than our DFT code's, gave the d states 1 to 9 points more of the valence edge, in one made the lowest empty state another band's, and moved the d states' centre up by up to 0.4 eV and the anion's p down by up to 0.6 in the five where those were compared, while another choice of orbitals often changes a share by 10 to 60% of itself."}, "notes": ["Our DFT code projects the states on free atoms' orbitals, made orthogonal by Löwdin's method, and our own script averages over energy, so counts and shares are approximate.", "A shell's centre is the mean energy of the middle 80% of its filled states, over all its element's atoms, and its marks are the means around their 10% and 90% points. Its count includes its share of the bonds, so a formally empty shell has one too.", "What a shell has below the lowest energy that is counted, as in the 2s bands of N, O and F, is left out, so its count can be short.", "Energies are from the valence-band top, and states are counted down to −12 eV. A shell may have gaps between its marks, so its centre is a mean and needn't be a level. Weight in a distant band can pull a mark far out, and the centre too.", "The U lowers the filled states of the shell that it acts on and raises the empty ones, so these figures depend on its size.", "The shares of the highest filled and the lowest empty state are means over any states that are degenerate with them. Those within 0.3 eV can differ, since a flatter band nearby can outweigh that state.", "The remaining notes are on the crystal's structure and ground state.", "In our tests on five chlorides and bromides, the gap in r²SCAN with a U was up to 1.5 eV too narrow. We have tested no fluoride, whose gap may be several eV too narrow.", "r²SCAN+U can choose the wrong magnetic order, or give one to a crystal that really has none."], "caution": "Some of these results are doubtful; see the notes after them.", "values": {"filled_shells": {"Ag 4d": {"electrons_per_atom": 10.0, "centre_eV": -0.74, "lower_mark_eV": -2.4, "upper_mark_eV": -0.4}, "Co 3d": {"electrons_per_atom": 7.1, "centre_eV": -2.14, "lower_mark_eV": -5.4, "upper_mark_eV": -0.1}, "F 2p": {"electrons_per_atom": 5.8, "centre_eV": -4.0, "lower_mark_eV": -5.4, "upper_mark_eV": -2.0}}, "shares_within_0.3_eV_of_the_valence_band_top_percent": {"Co 3d": 75, "F 2p": 14, "Ag 4d": 11, "the rest": 1}, "shares_within_0.3_eV_of_the_conduction_band_bottom_percent": {"F 2p": 3, "the rest": 96}, "shares_of_the_highest_filled_state_percent": {"Co 3d": 70, "F 2p": 15, "Ag 4d": 14}, "shares_of_the_lowest_empty_state_percent": {"F 2p": 1, "the rest": 98}}, "structure": {"cell": {"a": 5.594, "b": 5.583, "c": 9.615, "beta": 125.43}, "sites": [["Ag", "4e", 0.2439, 0.0238, 0.7504], ["Mg", "2a", 0, 0, 0], ["Co", "2d", 0.5, 0, 0.5], ["F", "4e", 0.1757, 0.2273, 0.4563], ["F", "4e", 0.2296, 0.7223, 0.4594], ["F", "4e", 0.3263, 0.0149, 0.246]], "relaxed_in": "r²SCAN+U (U = 2.3 eV on Co)", "starting_structure": "a calculated one from the Alexandria database"}, "ground_state": {"method": "r²SCAN+U", "program": "our DFT code", "energy_above_hull_meV_per_atom": 2, "magnetic_order": "antiferromagnetic", "kind_of_order_is_decided_in_this_method": false}, "notes_on_the_results": {"notes": ["The rest of the states lies in shells that aren't named, such as most elements' outer s, or in no orbital, as between the atoms. At the conduction-band bottom it is so large that the named shells are a poor description. Most metals' empty p shells aren't projected on, so their neighbours' counts and shares take in part of that weight.", "The remaining notes are on the crystal's structure and ground state.", "The magnetic order is undecided, since the lowest states are too close to rank with confidence.", "The gap depends on the order: in r²SCAN+U and on the same k-points, another state, with a net moment of 3.0 μB per formula unit, has a gap that is 0.07 eV narrower.", "The electrons with a U may settle in several states, and this is the lowest that a search found in this cell."]}, "run_times": {"this_property": ["Our DFT code, r²SCAN+U single point with density of states (20 atoms, 100 k-points, 700-point k-mesh for the density of states, spin-polarised): 2.3 min on 16 vCPUs (AMD EPYC)."]}}